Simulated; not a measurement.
{"formula": "Pd", "space_group": "Fm-3m", "property": "dilute substitutional solute", "of": {"solute": "Sn"}, "method": {"name": "r²SCAN supercell, relaxed in a fixed cell and corrected for its strain", "program": "dft", "known_error": "In pure non-magnetic metals, plain r²SCAN missed 22 measured heats of solution by 0.13 eV on average and up to 0.5, 32 changes of volume by 0.6 Å³ and up to 3.8, with transition metals' the worst, and 18 bindings with a vacancy by 0.07 eV and up to 0.2, and all three heats at saturation were 0.3 to 0.7 eV too high; no magnet was checked in this functional."}, "notes": ["One atom of Sn took the place of one of Pd in a ferromagnetic supercell of 48 atoms that repeats every 9.6 Å, and the atoms were relaxed in the fixed cell.", "No site between the atoms was calculated. Each relaxation kept its starting symmetry, so a lower form with less would have been missed. Zero-point motion and the entropy of vibrations are left out."], "caution": "The crystal's structure or ground state is in some doubt; see the notes after the results.", "structure": {"cell": {"a": 3.912}, "sites": [["Pd", "4a", 0, 0, 0]], "relaxed_in": "r²SCAN", "starting_structure": "a measured one from the Crystallography Open Database"}, "values": {"replaces": "Pd", "heat_of_solution_from_its_element_eV": -2.09, "heat_of_solution_at_saturation_eV": 0.09, "change_of_volume_Å3_per_solute_atom": 3.4}, "ground_state": {"method": "r²SCAN", "program": "dft", "energy_above_hull_meV_per_atom": 0, "magnetic_order": "ferromagnetic"}, "notes_on_the_results": {"notes": ["Its heat of solution is −2.09 eV, counted from grey Sn (space group Fd-3m), so dissolving it gives off heat. At saturation the heat is 0.09 eV, with a chemical potential, counted from the element at 0 K, of −2.18 eV for Sn, in equilibrium with solid Pd₁₃Sn₂ from OQMD. The higher that is, the less dissolves. r²SCAN puts grey tin about 0.1 eV too low beside the metal, which raises a heat that is counted from it.", "Relaxing moves the nearest atoms: 12 Pd by 0.01 Å outwards on average. By the cell's stress and the host's bulk modulus, each atom of Sn would swell the crystal by 3.4 Å³, or 23% of a mean atom's volume. The Sn has next to no moment. It changes the crystal's net moment by −3.56 μB.", "The remaining notes are on the crystal's structure and ground state.", "Learned potentials relaxed some other structures of this formula and put them higher, and DFT didn't calculate them, so one may still be lower.", "DFT often gives a metal weak moments that the real one lacks, so this one's may not be real."]}, "run_times": {"this_property": ["Choice of a supercell: 4 s on 16 vCPUs (AMD EPYC).", "r²SCAN single point, 3 runs (1 atom, 10,368 k-points, spin-polarised): 42 to 52 s each on 4 vCPUs (AMD EPYC), summing to 2.3 min.", "r²SCAN single point (48 atoms, 6×6×6 k-mesh, spin-polarised): 6.5 min on 16 vCPUs (AMD EPYC).", "r²SCAN relaxation in a fixed cell, 2 runs (48 atoms, 3×3×3 k-mesh, spin-polarised, 4 steps): 67 to 78 s each on 16 vCPUs (AMD EPYC).", "Together these used 2.5 vCPU-hours.", "Its runs, timed or not, include those on the perfect crystal, but not any shared ones behind its elements' energies and its competing phases."]}}